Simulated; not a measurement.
{"formula": "Sr2Ir3InSn4", "space_group": "P-4m2", "property": "Bader charges", "method": {"name": "r²SCAN, with Bader's analysis of the density", "program": "our DFT code", "known_error": "In our tests on over 100 crystals, our DFT code's and VASP's mean charges of an element differed by 0.01 e in the median, and by about 0.3 e at most, in perchlorates, where our DFT code's match a calculation with all the electrons."}, "notes": ["Sites are numbered by element in the order of the structure's list, and are given only where an element's atoms differ by 0.05 e or more.", "A Bader charge is not an oxidation state: in a salt it's usually smaller, and in an alloy it also counts how the atoms share the space.", "Our own script averages the atoms' charges, and gives any maximum of the density on a bond between two like atoms of a non-metal or metalloid to those atoms.", "Electrons between the atoms, as in an electride, count as an atom's unless the density has a maximum there.", "The values leave out spin–orbit coupling."], "structure": {"cell": {"a": 4.542, "c": 11.366}, "sites": [["Sr", "2g", 0, 0.5, 0.258], ["Ir", "1a", 0, 0, 0], ["Ir", "2g", 0, 0.5, 0.6229], ["In", "1b", 0.5, 0.5, 0], ["Sn", "1c", 0.5, 0.5, 0.5], ["Sn", "1d", 0, 0, 0.5], ["Sn", "2g", 0, 0.5, 0.8536]], "relaxed_in": "r²SCAN", "starting_structure": "a calculated one from the Alexandria database"}, "values": {"mean_charges_e": {"Sr": 1.42, "Ir": -1.39, "In": 0.2, "Sn": 0.28}, "charges_of_unlike_sites_e": {"Ir1": -1.19, "Ir2": -1.49, "Sn1": 0.55, "Sn2": 0.54, "Sn3": 0.02}, "mean_basin_volumes_Å3": {"Sr": 19.1, "Ir": 28.1, "In": 22.2, "Sn": 22.4}}, "ground_state": {"method": "r²SCAN", "program": "our DFT code", "energy_above_hull_meV_per_atom": 95, "magnetic_order": "none"}, "run_times": {"this_property": ["Our DFT code, r²SCAN single point with Bader charges (10 atoms, 384 k-points): 95 s on 4 vCPUs (Intel Xeon)."]}}